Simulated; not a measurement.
{"series": "Ru(C6H6)(chd)* + O* → Ru(chd)* + cyclo[CH(O)CHCHCHCHCH]* (chd is 1,3-cyclohexadiene, C6H8) (C6H6 is benzene, C6H6) on Ru(10-15)", "what_changes": "the layer that covers the face", "about": "These values are gathered from the members' own records, and the series may have further members that aren't given here. A pair of members is compared in the methods that have both. The methods disagree on it if two put it in opposite orders, each by more than any stated margin, and it's otherwise too close to tell if one is within that margin. Signs are counted likewise. A percentage is null where the mean size is within the margin. Agreement between methods doesn't show that they're right.", "quantities": [{"quantity": "the top above the reactants, in eV", "methods_and_checks": ["Plane-wave PAW DFT. rev-vdW-DF2 made the structures and vibrations, from starts that learned potentials proposed, and r²SCAN+rVV10, optB88-vdW and RPBE are single points on those structures. optB88-vdW is close kin to rev-vdW-DF2, so their agreement shows little. RPBE has no dispersion, so it binds large fragments too weakly, to the slab and to each other. A star marks what is adsorbed. Energies are electronic, with no zero-point energy unless they say so. PET-MAD ran with D3 dispersion. A covered cell keeps its whole layer, and no barrier to getting through that is counted. Against 15 barriers of small molecules on Ru, Rh, Ir and NiAl, derived from measurements (three are those of functionals that match molecular beams, one of them RPBE), the mean absolute error was 0.41 eV (46% of the mean size) in rev-vdW-DF2, 0.50 (55%) in r²SCAN+rVV10, 0.35 (39%) in optB88-vdW and 0.16 (18%) in RPBE. On average rev-vdW-DF2 put the 7 from the gas 0.56 eV (77%) too low, the 5 splittings on the surface 0.29 eV (31%) too low and the 3 recombinations 0.28 eV (22%) too high. In rev-vdW-DF2, 29 differences between them of over 0.2 eV (0.87 on average) were 58% off, and 86% had the right sign. So rev-vdW-DF2 missed our pass mark (0.2 eV and 25%, with differences under 50% off and 85% right in sign). RPBE met it. Trends between faces are barely tested. No measured case had a halogen, a precursor or a large ligand, or was on Mo or a silicide. That check is of clean faces. Among spectators only two values were checked, water's binding among O on Ru and CO's barrier to burning among O on Rh (with 0.44 of a layer, against the measured 0.5), and the mean absolute error was 0.18 eV (20% of the mean size) in rev-vdW-DF2, 0.33 (37%) in r²SCAN+rVV10, 0.18 (21%) in optB88-vdW and 0.27 (30%) in RPBE. These are too few for a pass."], "members": [{"member": "none", "note": "The Ru–C distance is already 2.66 Å in the minimum before this saddle, which is past what counts as a bond. ", "r²SCAN+rVV10": 2.46, "optB88-vdW": 2.07, "RPBE": 2.13}, {"member": "O*, 10 in the cell, or 5.9 a nm²", "note": "On the lowest proposed path DFT couldn't converge this step's saddle, so the barrier is only an estimate, which may be too high or too low. Its own record lists doubts. ", "r²SCAN+rVV10": 1.14, "optB88-vdW": 0.78, "RPBE": 0.59}]}]}